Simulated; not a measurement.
{"what": "The passage of one N₂ molecule from the gas through monolayer 1H-MoS₂ with one Mo vacancy.", "series": ["Gases through monolayer 1H-MoS₂ with one Mo vacancy (the gas changes)", "N₂ through openings in monolayer 1H-MoS₂ (the opening changes)", "N₂ through sheets with one metal vacancy (the sheet changes)"], "method": "Plane-wave PAW DFT in VASP 6.6.1, with Gaussian smearing of 0.01 eV, and a correction of the energy for the cell's dipole. Structures, and every value that names no other method, are from r²SCAN+rVV10 on Γ alone, at its own lattice constant. Structures, paths and vibrations are on quicker settings (450 eV, coarser grids and softer datasets), and the values under energies are single points at 500 eV. At each minimum and top the next lower total moment was tried too. So was the next higher, if the free guest and the empty sheet have that much, if moments were opposed, or if the gap for turning a spin was under 1.2 eV. Where a low-lying state had two or more unpaired electrons on separate atoms, one start with those opposed was tried as well. The values of HSE06+D3(BJ), rev-vdW-DF2, RPBE+D3(0) are single points at those structures, from r²SCAN+rVV10's lowest spin state and any of another total within 0.4 eV, and not their own minima or saddles. D3 is added by the library dftd3, with no three-body term. Each value under energies includes the change that r²SCAN+rVV10 gave on a shifted 2×2 k-mesh. The periodic cell is neutral, with one guest, and the sheet free-standing, with no substrate or field. Spin is collinear, with no spin–orbit coupling. Energies are static, with no zero-point or thermal terms, except where they say so.", "search": "The learned potential PET-MAD-S 1.6 proposed the structures. It relaxed the gas from 36 random places and turns within the sheet, each at a fixed height and within 2.0 Å of the defect's middle, and from ten above it. From 6 of the lowest of those in which the gas and the sheet stayed whole, it pulled the gas out to both sides, which gave 6 whole ways through. r²SCAN+rVV10 followed the lowest 2 unlike ones from end to end, by our own optimiser: each image was relaxed across the path, with a spring to its proposed place, and the saddles of any highest humps were then converged with no spring. A saddle's order was tested only in the gas's own vibrations. Minima were relaxed in r²SCAN+rVV10 with every atom free and the cell fixed. No way was tried on which the gas comes out in pieces or changes atoms with the sheet, and reactions weren't searched for, so a lower route or minimum may exist.", "lab_check": "This kind missed four of its five marks against measurements, in r²SCAN+rVV10, one of them only for want of two rates. The barriers out of bilayer silica's cage for Ar, Kr and Xe are 1% under, 11% over and 22% over those that we infer from release temperatures on Ru (Zhong et al., Adv. Funct. Mater. 29, 1806583), so their rise from Ar to Xe is 57% too steep. Ten wells on graphene are 19% deeper in all than values scaled from graphite's, and neon's twice as deep. Three wells' heights are within 4%. Of twelve measured limits on rates through perfect sheets, ten are met, and for two we have no rate. We found no measured barrier for a known vacancy, boundary or hole, so those are unchecked.", "known_errors": "The search can miss a lower path or minimum. Eight random cases were searched again, harder and from another seed: seven gave the same within 2 meV, and one a top 16% higher. In cells 1.8 times as large, three cases on graphene and h-BN had tops and wells within 7%. The other functionals are at the main one's lattice constant, so part of their spread is strain. In graphene and h-BN, RPBE gains about 0.8 eV for each Å by which the sheet's bonds lengthen in all, which can be most of a low barrier, and rev-vdW-DF2 a third of that. On the chalcogenides that turns the relaxations' noise into up to 0.01 eV, or all of helium's well. ", "definitions": "Energies count from the free, relaxed gas and the empty sheet, unless they say otherwise. The path runs from above the sheet to below it. A height is that of the gas's centre of mass over the sheet's middle plane, as that lies about the opening. A well is a minimum in which the gas is whole, and none of its atoms lies within 1.2 times their covalent radii's sum of one of the sheet's. A minimum that fails that test counts as bonded, but for a noble gas's. The energy that is simply called the well's is that of the lowest before the path's first hump, or where the faces are alike, of any deeper one after its last, whose mirror image would come first. One within the opening is any between the first and last humps, and can lie outside the sheet. The contacts are the shortest, and the tightest for the atoms' covalent radii, and needn't be whole shells. An element's widening is the mean move, away from the gas and within the sheet's plane, of its atom that is nearest to the gas and any up to 0.3 Å further. A tilt is the angle of the molecule's axis from the upward normal.", "empty_sheet": {"cell": "Mo26S54", "lattice_constant_A": 3.176, "faces_are_alike": true, "widest_straight_channel_radius_to_the_nuclei_A": 1.91, "cell_moment_muB": 0, "gap_between_the_cells_levels_at_Γ_eV": {"r²SCAN+rVV10": 0.5, "HSE06+D3(BJ)": 0.9}, "about": "It was relaxed from the lowest form that an earlier search, in our DFT code, had found from starts near the plain cut. One whose atoms have hopped to other sites could be lower.", "largest_move_as_the_opening_relaxed_A": 0.08}, "free_gas": {"bonds_A": ["N–N 1.098"], "moment_muB": 0}, "outcome": "The gas bonds to the opening on its way, so it may stay there, and block it or react further, instead of passing. The search met a minimum in which the gas has bonded to the sheet, 2.74 eV over the free gas in r²SCAN+rVV10, which includes any change in the sheet's own form.", "energies": {"top_over_the_free_gas_eV": {"r²SCAN+rVV10": 3.38, "HSE06+D3(BJ)": 3.11, "rev-vdW-DF2": 3.19, "RPBE+D3(0)": 3.76}, "well_over_the_free_gas_eV": {"r²SCAN+rVV10": -0.096, "HSE06+D3(BJ)": -0.142, "rev-vdW-DF2": -0.093, "RPBE+D3(0)": -0.105}, "bonded_minimum_over_the_free_gas_eV": {"r²SCAN+rVV10": 2.74, "HSE06+D3(BJ)": 2.5, "rev-vdW-DF2": 2.55, "RPBE+D3(0)": 3.03}, "top_over_the_well_eV": {"r²SCAN+rVV10": 3.48, "HSE06+D3(BJ)": 3.25, "rev-vdW-DF2": 3.28, "RPBE+D3(0)": 3.86}}, "agreement": {"top_over_the_free_gas": "The 4 functionals span 0.65 eV (19% of r²SCAN+rVV10's value), and agree on the sign.", "well_over_the_free_gas": "The 4 functionals span 0.049 eV (51% of r²SCAN+rVV10's value), and agree on the sign."}, "the_gas's_vibrations_per_cm": {"about": "Harmonic, with the sheet held still, and negative where imaginary. Those under about 100 are within the noise.", "free": [2467], "at_the_top": [270, 360, 380, 406, 2212], "along_the_path": 190}, "what_zero_point_energy_would_add_to_the_top_eV": 0.072, "well_before_the_top": {"height_A": 4.83, "from_the_axis_A": 0.18, "tilt_degrees": 84, "own_bonds_A": ["N–N 1.099"], "closest_contacts_A": ["N to S 3.60", "N to S 3.62", "N to S 3.65", "N to S 3.86"], "bader_charge_e": -0.01, "largest_move_of_a_sheet_atom_A": 0.01, "cell_moment_muB": 0, "gap_between_the_cells_levels_at_Γ_eV": {"r²SCAN+rVV10": 0.49, "HSE06+D3(BJ)": 0.9}}, "bonded_minimum": {"height_A": -1.51, "from_the_axis_A": 0.81, "tilt_degrees": 53, "own_bonds_A": ["N–N 1.246"], "closest_contacts_A": ["N to S 1.69", "N to S 1.70", "N to Mo 2.34"], "bader_charge_e": -0.97, "largest_move_of_a_sheet_atom_A": 0.48, "cell_moment_muB": 0, "gap_between_the_cells_levels_at_Γ_eV": {"r²SCAN+rVV10": 0.42, "HSE06+D3(BJ)": 0.72}}, "top_of_the_path": {"height_A": 0.02, "from_the_axis_A": 0.59, "tilt_degrees": 90, "own_bonds_A": ["N–N 1.117"], "closest_contacts_A": ["N to Mo 2.11"], "bader_charge_e": -0.35, "widening_A": {"Mo": -0.01}, "largest_move_of_a_sheet_atom_A": 0.46, "cell_moment_muB": 0, "gap_between_the_cells_levels_at_Γ_eV": {"r²SCAN+rVV10": 0.53, "HSE06+D3(BJ)": 1.0}, "energy_of_deforming_the_sheet_alone_eV": 1.45}, "path": {"about": "In r²SCAN+rVV10 on the quicker settings and the coarser mesh, with the smearing's entropy. Here energies count from the first image, in which the gas is already near the sheet, at about -0.09 eV from the free gas. The images include the saddles that were climbed. The others are only roughly relaxed, on springs, and can lie a few per cent over those. Of two humps that mirror each other only one was climbed. ", "images_height_A": [4.91, 4.45, 3.83, 3.25, 2.71, 2.15, 1.8, 1.25, 0.99, 0.5, 0.02, -0.52, -1.01, -1.25, -1.67, -2.04, -2.39, -3.03, -3.58, -4.16, -4.65, -4.87, -4.88], "images_eV": [0.0, 0.03, 0.44, 1.51, 2.79, 3.3, 2.99, 3.05, 3.18, 3.23, 3.52, 3.16, 3.22, 3.17, 2.87, 3.04, 3.13, 2.0, 0.82, 0.13, 0.0, 0.0, 0.0], "images_tilt_degrees": [86, 80, 76, 71, 78, 89, 60, 56, 78, 89, 90, 89, 76, 58, 42, 58, 87, 72, 90, 86, 78, 79, 86], "saddles": [{"height_A": 0.02, "eV": 3.52}], "other_paths_tops_eV": [3.88]}, "structures": {"about": "Cartesian positions in Å, from r²SCAN+rVV10, of the guest and then of 24 of the sheet's atoms about its way.", "cell": [[14.29, 8.25, 0.0], [-14.29, 8.25, 0.0], [0.0, 0.0, 17.0]], "empty": ["Mo 3.17 -0.05 0.00", "S -3.14 1.81 1.55", "S -3.14 1.81 -1.55", "S 1.66 -0.96 1.57", "S 1.66 -0.96 -1.57", "Mo -1.54 2.77 0.00", "S 0.00 1.91 1.57", "S 0.00 1.92 -1.57", "S -1.59 4.62 1.55", "S -1.59 4.62 -1.55", "Mo 1.54 2.77 0.00", "S 3.14 1.81 1.55", "S 3.14 1.81 -1.55", "Mo -1.63 -2.72 0.00", "S 0.00 -3.62 1.55", "S 0.00 -3.62 -1.55", "Mo 1.63 -2.72 0.00", "S -3.20 -3.69 1.55", "S -3.20 -3.69 -1.55", "S -4.79 -0.93 1.55", "S -4.79 -0.93 -1.55", "Mo -3.17 -0.05 0.00", "S -1.66 -0.96 1.57", "S -1.66 -0.96 -1.57"], "well_before_the_top": ["N -0.24 -0.41 4.89", "N 0.58 0.31 4.76", "Mo 3.17 -0.05 0.00", "S -3.14 1.81 1.55", "S -3.14 1.81 -1.55", "S 1.66 -0.96 1.57", "S 1.66 -0.96 -1.57", "Mo -1.54 2.77 0.00", "S 0.00 1.92 1.58", "S 0.00 1.91 -1.57", "S -1.59 4.62 1.55", "S -1.59 4.62 -1.55", "Mo 1.54 2.77 0.01", "S 3.14 1.81 1.55", "S 3.14 1.81 -1.55", "Mo -1.63 -2.72 0.00", "S 0.00 -3.62 1.55", "S 0.00 -3.62 -1.55", "Mo 1.63 -2.72 0.00", "S -3.20 -3.68 1.55", "S -3.20 -3.69 -1.55", "S -4.79 -0.93 1.55", "S -4.79 -0.93 -1.55", "Mo -3.17 -0.05 0.00", "S -1.66 -0.95 1.57", "S -1.66 -0.96 -1.58"], "bonded_minimum": ["N -1.16 0.13 -1.25", "N -0.28 0.61 -1.99", "Mo 3.19 -0.01 -0.03", "S -3.09 1.78 1.46", "S -3.20 1.89 -1.60", "S 1.59 -0.90 1.47", "S 1.73 -1.02 -1.62", "Mo -1.55 2.91 -0.05", "S -0.04 1.77 1.25", "S 0.01 2.27 -1.84", "S -1.58 4.63 1.56", "S -1.61 4.74 -1.59", "Mo 1.63 2.79 -0.07", "S 3.13 1.82 1.52", "S 3.21 1.84 -1.60", "Mo -1.63 -2.85 0.03", "S 0.01 -3.63 1.58", "S 0.02 -3.70 -1.52", "Mo 1.64 -2.73 0.00", "S -3.23 -3.71 1.58", "S -3.24 -3.75 -1.55", "S -4.74 -0.91 1.51", "S -4.86 -0.96 -1.60", "Mo -3.20 -0.09 -0.13", "S -1.71 -1.02 1.48", "S -1.84 -1.33 -1.81"], "top_of_the_path": ["N -1.07 0.24 0.01", "N 0.04 0.33 0.02", "Mo 3.21 -0.09 0.00", "S -3.07 1.82 1.54", "S -3.07 1.82 -1.54", "S 1.71 -1.04 1.58", "S 1.71 -1.03 -1.58", "Mo -1.51 2.92 0.00", "S 0.09 2.34 1.71", "S 0.08 2.33 -1.71", "S -1.58 4.72 1.56", "S -1.58 4.72 -1.56", "Mo 1.56 2.96 0.00", "S 3.10 1.80 1.52", "S 3.10 1.80 -1.53", "Mo -1.73 -2.88 0.00", "S 0.00 -3.66 1.54", "S 0.00 -3.65 -1.53", "Mo 1.67 -2.78 0.00", "S -3.31 -3.82 1.56", "S -3.31 -3.82 -1.56", "S -4.79 -0.96 1.55", "S -4.79 -0.96 -1.55", "Mo -3.15 -0.13 0.00", "S -1.87 -1.31 1.72", "S -1.87 -1.30 -1.72"]}, "run_times": ["r²SCAN+rVV10 relaxations of the perfect sheet's unit in VASP, at eight lattice constants (3 atoms): 1,317 s on 8 vCPUs (AMD EPYC).", "r²SCAN+rVV10 relaxation in VASP, with any trials of other spin states, 6 runs (80 to 82 atoms): 3,840 to 18,066 s each on 32 vCPUs (AMD EPYC).", "r²SCAN+rVV10 relaxation in VASP, with any trials of other spin states (2 atoms): 235 s on 8 vCPUs (AMD EPYC).", "a search for resting places and paths, by the learned potential PET-MAD-S 1.6 (82 atoms): 2,172 s on 8 vCPUs (AMD EPYC).", "r²SCAN+rVV10 relaxation of one image across its path, in VASP, 47 runs (82 atoms): 442 to 4,789 s each on 16 vCPUs (AMD EPYC, Intel Xeon).", "r²SCAN+rVV10 search for a saddle in VASP, with the guest's vibrations and any trials of other spin states there, 3 runs (82 atoms): 3,063 to 3,827 s each on 32 vCPUs (AMD EPYC).", "single points in VASP, with any trials of other spin states, by r²SCAN+rVV10, rev-vdW-DF2, RPBE+D3(0), 4 runs (80 to 82 atoms): 7,999 to 12,150 s each on 16 vCPUs (AMD EPYC, Intel Xeon).", "single points in VASP, with any trials of other spin states, by r²SCAN+rVV10, HSE06+D3(BJ), 4 runs (80 to 82 atoms): 6,889 to 12,381 s each on 32 vCPUs (AMD EPYC, Intel Xeon).", "single points in VASP, with any trials of other spin states, by r²SCAN+rVV10 (80 atoms): 2,801 s on 16 vCPUs (Intel Xeon).", "the guest's vibrations by finite differences, in r²SCAN+rVV10, in VASP (2 atoms): 489 s on 8 vCPUs (AMD EPYC).", "single points in VASP, with any trials of other spin states, by r²SCAN+rVV10, rev-vdW-DF2, RPBE+D3(0) (2 atoms): 296 s on 8 vCPUs (AMD EPYC).", "single points in VASP, with any trials of other spin states, by r²SCAN+rVV10, HSE06+D3(BJ) (2 atoms): 225 s on 8 vCPUs (AMD EPYC).", "single points in VASP, with any trials of other spin states, by r²SCAN+rVV10 (2 atoms): 56 s on 8 vCPUs (AMD EPYC)."]}